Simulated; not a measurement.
{"formula": "Sn2W3Cl14", "space_group": "P1", "property": "electric field gradients and quadrupole couplings", "method": {"name": "r²SCAN+U+rVV10 (U = 3 eV on W)", "program": "dft", "known_error": "In our tests on 74 crystals, none a known magnet or with a U, 83 quadrupole couplings lay typically 10% from the measured ones, but small ones can be far off, and in four salts with nearly degenerate d orbitals Fe's Mössbauer splittings were mostly 1.6 to 3 times too large."}, "notes": ["The gradients are for atoms at rest. Vzz is the tensor's principal value of largest size. A coupling is the size of eQVzz/h, for the isotope's tabulated quadrupole moment Q (Stone, IAEA, INDC(NDS)-0833, 2021). A site's number counts its element's sites in the structure's order.", "Spin–orbit coupling is left out, which can move the gradients at and beside Sn and W. In our tests it moved some heavy elements' by next to nothing, and Bi's in Bi₂Se₃ by over half.", "We haven't compared a gradient at W1, W2, W3, W4, W5 and W6 with measurement, so the known error doesn't cover it.", "The gradients are those of the magnetic state, whose order, uneven filling of the orbitals or slight distortion can give a site a gradient or an asymmetry that the structure's symmetry forbids. Where it makes a site's atoms differ, the largest is given. An NQR line leaves out the hyperfine field of that order, which would split it.", "The remaining notes are on the crystal's structure and ground state.", "The magnetic orders were compared without spin–orbit coupling, which is strong on W, and can change which is lowest.", "r²SCAN+U+rVV10 can choose the wrong magnetic order, or give one to a crystal that really has none.", "With a U, an order of the d orbitals can distort a crystal far more than it really does."], "caution": "Some of these results are doubtful; see the notes after them.", "structure": {"cell": {"a": 9.868, "b": 10.179, "c": 11.577, "alpha": 89.35, "beta": 89.85, "gamma": 61.28}, "sites": [["Sn", "1a", 0, 0, 0], ["Sn", "1a", 0.0328, 0.9988, 0.4957], ["Sn", "1a", 0.3551, 0.3197, 0.9207], ["Sn", "1a", 0.6966, 0.6646, 0.4469], ["W", "1a", 0.1235, 0.3905, 0.4069], ["W", "1a", 0.435, 0.4786, 0.4059], ["W", "1a", 0.508, 0.895, 0.9074], ["W", "1a", 0.5161, 0.0832, 0.4047], ["W", "1a", 0.6224, 0.4906, 0.9073], ["W", "1a", 0.9259, 0.5953, 0.9082], ["Cl", "1a", 0.0452, 0.9694, 0.7037], ["Cl", "1a", 0.0479, 0.2549, 0.5433], ["Cl", "1a", 0.0927, 0.3736, 0.0235], ["Cl", "1a", 0.1488, 0.537, 0.7893], ["Cl", "1a", 0.2125, 0.5391, 0.2842], ["Cl", "1a", 0.2764, 0.165, 0.2879], ["Cl", "1a", 0.2986, 0.6687, 0.5345], ["Cl", "1a", 0.3034, 0.935, 0.0416], ["Cl", "1a", 0.3446, 0.1116, 0.7902], ["Cl", "1a", 0.3645, 0.3122, 0.53], ["Cl", "1a", 0.3996, 0.5304, 0.0222], ["Cl", "1a", 0.4322, 0.9397, 0.5239], ["Cl", "1a", 0.4582, 0.7195, 0.7895], ["Cl", "1a", 0.493, 0.6372, 0.2877], ["Cl", "1a", 0.5646, 0.0613, 0.0232], ["Cl", "1a", 0.5732, 0.2577, 0.2846], ["Cl", "1a", 0.5742, 0.3225, 0.7896], ["Cl", "1a", 0.6627, 0.3908, 0.5117], ["Cl", "1a", 0.6722, 0.8661, 0.2872], ["Cl", "1a", 0.6837, 0.6632, 0.0278], ["Cl", "1a", 0.7385, 0.0186, 0.5302], ["Cl", "1a", 0.7492, 0.8226, 0.7947], ["Cl", "1a", 0.7769, 0.2973, 0.0449], ["Cl", "1a", 0.8485, 0.4434, 0.7862], ["Cl", "1a", 0.8954, 0.4662, 0.2899], ["Cl", "1a", 0.9819, 0.7396, 0.045], ["Cl", "1a", 0.9836, 0.6183, 0.5187], ["Cl", "1a", 0.9964, 0.9988, 0.2106]], "relaxed_in": "r²SCAN+U+rVV10 (U = 3 eV on W)", "starting_structure": "a calculated one from the Materials Project"}, "values": {"sites": {"Sn1": {"Vzz_1e21_V_per_m2": -25.3, "asymmetry": 0.12}, "Sn2": {"Vzz_1e21_V_per_m2": -28.2, "asymmetry": 0.28}, "Sn3": {"Vzz_1e21_V_per_m2": 4.4, "asymmetry": 0.06}, "Sn4": {"Vzz_1e21_V_per_m2": 4.55, "asymmetry": 0.85}, "W1": {"Vzz_1e21_V_per_m2": 7.8, "asymmetry": 0.83}, "W2": {"Vzz_1e21_V_per_m2": -13.8, "asymmetry": 0.04}, "W3": {"Vzz_1e21_V_per_m2": 12.0, "asymmetry": 0.67}, "W4": {"Vzz_1e21_V_per_m2": 10.1, "asymmetry": 0.08}, "W5": {"Vzz_1e21_V_per_m2": 13.7, "asymmetry": 0.62}, "W6": {"Vzz_1e21_V_per_m2": 14.0, "asymmetry": 0.81}, "Cl1": {"Vzz_1e21_V_per_m2": 13.9, "asymmetry": 0.1, "Vzz_axis": "towards a neighbouring Sn", "isotope": "35Cl", "quadrupole_coupling_size_MHz": 27.4, "highest_NQR_line_MHz": 13.7}, "Cl2": {"Vzz_1e21_V_per_m2": 12.7, "asymmetry": 0.56, "Vzz_axis": "at 18° to its shortest bond (to W)", "isotope": "35Cl", "quadrupole_coupling_size_MHz": 25.1, "highest_NQR_line_MHz": 13.2}, "Cl3": {"Vzz_1e21_V_per_m2": -13.5, "asymmetry": 0.56, "Vzz_axis": "at 90° to its shortest bond (to W)", "isotope": "35Cl", "quadrupole_coupling_size_MHz": 26.6, "highest_NQR_line_MHz": 14.0}, "Cl4": {"Vzz_1e21_V_per_m2": -13.3, "asymmetry": 0.53, "Vzz_axis": "at 90° to its shortest bond (to W)", "isotope": "35Cl", "quadrupole_coupling_size_MHz": 26.2, "highest_NQR_line_MHz": 13.7}, "Cl5": {"Vzz_1e21_V_per_m2": -10.4, "asymmetry": 0.55, "Vzz_axis": "at 89° to its shortest bond (to W)", "isotope": "35Cl", "quadrupole_coupling_size_MHz": 20.6, "highest_NQR_line_MHz": 10.8}, "Cl6": {"Vzz_1e21_V_per_m2": -12.5, "asymmetry": 0.35, "Vzz_axis": "at 90° to its shortest bond (to W)", "isotope": "35Cl", "quadrupole_coupling_size_MHz": 24.7, "highest_NQR_line_MHz": 12.6}, "Cl7": {"Vzz_1e21_V_per_m2": 11.7, "asymmetry": 0.82, "Vzz_axis": "towards a neighbouring W", "isotope": "35Cl", "quadrupole_coupling_size_MHz": 23.0, "highest_NQR_line_MHz": 12.7}, "Cl8": {"Vzz_1e21_V_per_m2": 12.9, "asymmetry": 0.43, "Vzz_axis": "at 15° to its shortest bond (to W)", "isotope": "35Cl", "quadrupole_coupling_size_MHz": 25.5, "highest_NQR_line_MHz": 13.1}, "Cl9": {"Vzz_1e21_V_per_m2": -13.0, "asymmetry": 0.58, "Vzz_axis": "at 90° to its shortest bond (to W)", "isotope": "35Cl", "quadrupole_coupling_size_MHz": 25.8, "highest_NQR_line_MHz": 13.6}, "Cl10": {"Vzz_1e21_V_per_m2": 2.01, "asymmetry": 0.9, "Vzz_axis": "at 25° to its shortest bond (to W)", "isotope": "35Cl", "quadrupole_coupling_size_MHz": 3.97, "highest_NQR_line_MHz": 2.24}, "Cl11": {"Vzz_1e21_V_per_m2": -13.8, "asymmetry": 0.51, "Vzz_axis": "at 89° to its shortest bond (to W)", "isotope": "35Cl", "quadrupole_coupling_size_MHz": 27.3, "highest_NQR_line_MHz": 14.2}, "Cl12": {"Vzz_1e21_V_per_m2": 10.7, "asymmetry": 0.68, "Vzz_axis": "towards a neighbouring W", "isotope": "35Cl", "quadrupole_coupling_size_MHz": 21.1, "highest_NQR_line_MHz": 11.3}, "Cl13": {"Vzz_1e21_V_per_m2": -12.9, "asymmetry": 0.47, "Vzz_axis": "at 89° to its shortest bond (to W)", "isotope": "35Cl", "quadrupole_coupling_size_MHz": 25.5, "highest_NQR_line_MHz": 13.2}, "Cl14": {"Vzz_1e21_V_per_m2": 13.0, "asymmetry": 0.76, "Vzz_axis": "towards a neighbouring W", "isotope": "35Cl", "quadrupole_coupling_size_MHz": 25.7, "highest_NQR_line_MHz": 14.0}, "Cl15": {"Vzz_1e21_V_per_m2": -13.0, "asymmetry": 0.54, "Vzz_axis": "at 89° to its shortest bond (to W)", "isotope": "35Cl", "quadrupole_coupling_size_MHz": 25.7, "highest_NQR_line_MHz": 13.5}, "Cl16": {"Vzz_1e21_V_per_m2": -11.5, "asymmetry": 0.62, "Vzz_axis": "at 89° to its shortest bond (to W)", "isotope": "35Cl", "quadrupole_coupling_size_MHz": 22.6, "highest_NQR_line_MHz": 12.0}, "Cl17": {"Vzz_1e21_V_per_m2": -12.7, "asymmetry": 0.52, "Vzz_axis": "at 90° to its shortest bond (to W)", "isotope": "35Cl", "quadrupole_coupling_size_MHz": 25.2, "highest_NQR_line_MHz": 13.1}, "Cl18": {"Vzz_1e21_V_per_m2": 11.4, "asymmetry": 0.47, "Vzz_axis": "towards a neighbouring W", "isotope": "35Cl", "quadrupole_coupling_size_MHz": 22.6, "highest_NQR_line_MHz": 11.7}, "Cl19": {"Vzz_1e21_V_per_m2": -12.2, "asymmetry": 0.57, "Vzz_axis": "at 90° to its shortest bond (to W)", "isotope": "35Cl", "quadrupole_coupling_size_MHz": 24.0, "highest_NQR_line_MHz": 12.6}, "Cl20": {"Vzz_1e21_V_per_m2": -3.42, "asymmetry": 0.43, "Vzz_axis": "at 63° to its shortest bond (to W)", "isotope": "35Cl", "quadrupole_coupling_size_MHz": 6.76, "highest_NQR_line_MHz": 3.48}, "Cl21": {"Vzz_1e21_V_per_m2": 13.3, "asymmetry": 0.38, "Vzz_axis": "at 16° to its shortest bond (to W)", "isotope": "35Cl", "quadrupole_coupling_size_MHz": 26.3, "highest_NQR_line_MHz": 13.5}, "Cl22": {"Vzz_1e21_V_per_m2": -13.0, "asymmetry": 0.55, "Vzz_axis": "at 90° to its shortest bond (to W)", "isotope": "35Cl", "quadrupole_coupling_size_MHz": 25.7, "highest_NQR_line_MHz": 13.5}, "Cl23": {"Vzz_1e21_V_per_m2": 12.4, "asymmetry": 0.41, "Vzz_axis": "towards a neighbouring W", "isotope": "35Cl", "quadrupole_coupling_size_MHz": 24.5, "highest_NQR_line_MHz": 12.6}, "Cl24": {"Vzz_1e21_V_per_m2": -12.6, "asymmetry": 0.34, "Vzz_axis": "at 90° to its shortest bond (to W)", "isotope": "35Cl", "quadrupole_coupling_size_MHz": 24.9, "highest_NQR_line_MHz": 12.7}, "Cl25": {"Vzz_1e21_V_per_m2": -11.2, "asymmetry": 0.78, "Vzz_axis": "at 89° to its shortest bond (to W)", "isotope": "35Cl", "quadrupole_coupling_size_MHz": 22.1, "highest_NQR_line_MHz": 12.1}, "Cl26": {"Vzz_1e21_V_per_m2": 12.3, "asymmetry": 0.46, "Vzz_axis": "at 14° to its shortest bond (to W)", "isotope": "35Cl", "quadrupole_coupling_size_MHz": 24.2, "highest_NQR_line_MHz": 12.5}, "Cl27": {"Vzz_1e21_V_per_m2": -9.89, "asymmetry": 0.98, "isotope": "35Cl", "quadrupole_coupling_size_MHz": 19.5, "highest_NQR_line_MHz": 11.2}, "Cl28": {"Vzz_1e21_V_per_m2": 15.0, "asymmetry": 0.06, "Vzz_axis": "along c (towards a neighbouring Sn)", "isotope": "35Cl", "quadrupole_coupling_size_MHz": 29.7, "highest_NQR_line_MHz": 14.8}}}, "ground_state": {"method": "r²SCAN+U+rVV10", "program": "dft", "energy_above_hull_meV_per_atom": 70, "magnetic_order": "antiferromagnetic"}, "notes_on_the_results": {"notes": ["By Löwdin's projections, Cl1's p orbital along the axis of Vzz holds 1.63 electrons, and the two across it 1.92 each on average; Cl11's p orbital along the axis of Vzz holds 1.94 electrons, and the two across it 1.71 each on average; Cl28's p orbital along the axis of Vzz holds 1.63 electrons, and the two across it 1.93 each on average. These counts move charge from anions to cations, so they compare only between sites with like neighbours, and to about 0.03 electron. In our tests such counts followed large changes of a gradient, but not always those of about 10%.", "Where the asymmetry is near 1, Vzz's sign and axis say little.", "The remaining notes are on the crystal's structure and ground state.", "The crystal's relaxation began in space group P6_3 with 38 atoms in the primitive cell, and didn't keep that symmetry.", "The electrons with a U may settle in several states, and this is the lowest that a search found in this cell.", "A U works against bonds between atoms of Mo or W, and favours moments in their place. In this crystal, atoms of Mo or W have moments, and their polyhedra share edges or faces. Not all such neighbours really bond. But if these do, their moments, their couplings and the gap may be false, and a form with shorter bonds may be more stable.", "The gap in r²SCAN+U+rVV10 may be too narrow, but a U on Mo or W can also open a gap in a crystal that is really a metal."]}, "run_times": {"this_property": ["r²SCAN+U+rVV10 single point with electric field gradients (76 atoms, 24 k-points, spin-polarised): 7.0 min on 32 vCPUs (Intel Xeon).", "r²SCAN+U+rVV10 single point (76 atoms, 24 k-points, spin-polarised): 8.6 min on 32 vCPUs (Intel Xeon).", "Together these used 8.3 vCPU-hours."]}}